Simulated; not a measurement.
{"formula": "Ti4MnPt5", "space_group": "Pmmm", "property": "electric field gradients and quadrupole couplings", "method": {"name": "r²SCAN", "program": "dft", "known_error": "These runs use the DFT code's usual PAW data, as the ground state did."}, "notes": ["The gradients are for atoms at rest. Vzz is the tensor's principal value of largest size. A coupling is the size of eQVzz/h, for the isotope's tabulated quadrupole moment Q (Stone, IAEA, INDC(NDS)-0833, 2021). A site's number counts its element's sites in the structure's order.", "Spin–orbit coupling is left out, which can move the gradients at and beside Pt. In our tests it moved some heavy elements' by next to nothing, and Bi's in Bi₂Se₃ by over half.", "The gradients are those of the magnetic state, whose order, uneven filling of the orbitals or slight distortion can give a site a gradient or an asymmetry that the structure's symmetry forbids. Where it makes a site's atoms differ, the largest is given. An NQR line leaves out the hyperfine field of that order, which would split it.", "The remaining notes are on the crystal's structure and ground state.", "r²SCAN can give a metal moments that are too large, or that the real one lacks, and can choose the wrong order."], "caution": "Some of these results are doubtful; see the notes after them.", "structure": {"cell": {"a": 2.828, "b": 3.83, "c": 14.079}, "sites": [["Ti", "2q", 0, 0, 0.1974], ["Ti", "2q", 0, 0, 0.3992], ["Mn", "1a", 0, 0, 0], ["Pt", "1h", 0.5, 0.5, 0.5], ["Pt", "2t", 0.5, 0.5, 0.0994], ["Pt", "2t", 0.5, 0.5, 0.2997]], "relaxed_in": "r²SCAN", "starting_structure": "a calculated one from the Alexandria database"}, "values": {"sites": {"Ti1": {"Vzz_1e21_V_per_m2": 0.41, "asymmetry": 0.42, "isotope": "49Ti", "quadrupole_coupling_size_MHz": 2.44, "highest_NQR_line_MHz": 0.512}, "Ti2": {"Vzz_1e21_V_per_m2": 0.62, "asymmetry": 0.44, "isotope": "49Ti", "quadrupole_coupling_size_MHz": 3.71, "highest_NQR_line_MHz": 0.779}, "Mn": {"Vzz_1e21_V_per_m2": -1.52, "asymmetry": 0.46, "isotope": "55Mn", "quadrupole_coupling_size_MHz": 12.2, "highest_NQR_line_MHz": 3.51}, "Pt1": {"Vzz_1e21_V_per_m2": -6.12, "asymmetry": 0.28, "Vzz_axis": "along b"}, "Pt2": {"Vzz_1e21_V_per_m2": 5.32, "asymmetry": 0.22, "Vzz_axis": "along b"}, "Pt3": {"Vzz_1e21_V_per_m2": -3.89, "asymmetry": 1.0}}}, "ground_state": {"method": "r²SCAN", "program": "dft", "energy_above_hull_meV_per_atom": 21, "magnetic_order": "ferrimagnetic", "kind_of_order_is_decided_in_this_method": false}, "repeats": [{"of": "a calculation of field gradients", "report": ["It gave no result. The electrons settled in another state when they were calculated again."]}], "notes_on_the_results": {"notes": ["At Pt1, a coarser mesh of k-points changes the gradient by 6%.", "At Pt2, a coarser mesh of k-points changes the gradient by 7%.", "By Löwdin's projections in the DFT code, Pt1's d orbitals hold 8.91 electrons, and dxy + dx²−y² − (dxz + dyz)/2 − dz² is −0.01, with z along the axis of Vzz; Pt2's d orbitals hold 8.99 electrons, and dxy + dx²−y² − (dxz + dyz)/2 − dz² is −0.02, with z along the axis of Vzz; Pt3's d orbitals hold 8.91 electrons, and dxy + dx²−y² − (dxz + dyz)/2 − dz² is −0.01, with z along the axis of Vzz. These counts move charge from anions to cations, so they compare only between sites with like neighbours, and to about 0.03 electron. A positive imbalance makes Vzz more positive, but uneven p orbitals, which aren't counted, often outweigh it.", "The gradient at Pt1, Pt2 and Pt3 is what is left of large parts that cancel.", "At Ti1, Ti2 and Mn, a coarser mesh of k-points may change the gradient by up to a quarter, or by 0.04 × 10²¹ V/m² where it is small.", "We haven't compared a gradient at Pt1, Pt2 and Pt3 with measurement, so the known error doesn't cover it.", "Where the asymmetry is near 1, Vzz's sign and axis say little.", "The remaining notes are on the crystal's structure and ground state.", "The crystal's relaxation began in space group P4/mmm with 10 atoms in the primitive cell, and didn't keep that symmetry.", "The magnetic order is undecided, since an order that lay near or below parallel spins in rougher runs has no final run on this structure."]}, "run_times": {"this_property": ["r²SCAN single point with electric field gradients (20 atoms, 672 k-points, spin-polarised): 5.5 min on 16 vCPUs (Intel Xeon).", "r²SCAN single point with electric field gradients on a coarser k-mesh as a check (20 atoms, 280 k-points, spin-polarised): 68 s on 16 vCPUs (Intel Xeon).", "r²SCAN single point (20 atoms, 288 k-points, spin-polarised): 2.0 min on 16 vCPUs (Intel Xeon).", "Together these used 2.3 vCPU-hours."]}}